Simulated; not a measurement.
{"formula": "C18H22CoN4O16", "space_group": "P-1", "property": "band gap", "method": {"name": "HSE06, without phonons or spin–orbit coupling", "program": "dft", "known_error": "In our tests on 44 magnetic insulators of 3d metals, HSE06 missed the measured gap, mostly an edge of absorption, by 0.7 eV on average, and was usually too wide."}, "notes": ["The least direct gap is taken within one spin.", "HSE06 can hold up moments and open a false gap in a compound that is really a metal, as many with one d electron or a mixed valence are.", "Excitations within a partly filled d shell can absorb light far below this gap.", "Coordinates of k are in the reciprocal axes of the conventional cell.", "The remaining notes are on the crystal's structure and ground state.", "r²SCAN+rVV10 can choose the wrong magnetic order, or give one to a crystal that really has none."], "caution": "The crystal's structure or ground state is in some doubt; see the notes after the results.", "structure": {"cell": {"a": 6.278, "b": 8.604, "c": 11.724, "alpha": 89.42, "beta": 98.95, "gamma": 107.29}, "sites": [["N", "2i", 0.1173, 0.4423, 0.703], ["N", "2i", 0.4408, 0.7755, 0.5304], ["H", "2i", 0.1327, 0.9767, 0.6923], ["H", "2i", 0.1222, 0.111, 0.2504], ["H", "2i", 0.0468, 0.3597, 0.0634], ["H", "2i", 0.0674, 0.7737, 0.7388], ["H", "2i", 0.2507, 0.8803, 0.9074], ["H", "2i", 0.2471, 0.3691, 0.5062], ["H", "2i", 0.3138, 0.4648, 0.0271], ["H", "2i", 0.2719, 0.8618, 0.3262], ["H", "2i", 0.291, 0.396, 0.1705], ["H", "2i", 0.3414, 0.3297, 0.8741], ["H", "2i", 0.3995, 0.2231, 0.0301], ["Co", "1a", 0, 0, 0], ["C", "2i", 0.055, 0.8948, 0.7561], ["C", "2i", 0.2252, 0.3676, 0.0788], ["C", "2i", 0.2825, 0.3554, 0.6922], ["C", "2i", 0.331, 0.3295, 0.5837], ["C", "2i", 0.3243, 0.8188, 0.1052], ["C", "2i", 0.3885, 0.3074, 0.7927], ["C", "2i", 0.3972, 0.8004, 0.3203], ["C", "2i", 0.4481, 0.7701, 0.2132], ["C", "2i", 0.4936, 0.2509, 0.581], ["O", "2i", 0.0094, 0.4729, 0.614], ["O", "2i", 0.0971, 0.4793, 0.8004], ["O", "2i", 0.1694, 0.9549, 0.8698], ["O", "2i", 0.1823, 0.8902, 0.119], ["O", "2i", 0.246, 0.2145, 0.0459], ["O", "2i", 0.3094, 0.8554, 0.532], ["O", "2i", 0.367, 0.7829, 0.0085], ["O", "2i", 0.4798, 0.285, 0.3845]], "relaxed_in": "r²SCAN+rVV10", "starting_structure": "a measured one from the Crystallography Open Database"}, "values": {"band_gap_eV": 2.5, "gap_type": "between opposite spins", "valence_top_at": "zone-boundary point k = (0, 0, 0.5)", "conduction_bottom_at": "zone-boundary point k = (−0.5, 0.5, 0.5)", "least_direct_gap_eV": 2.57, "least_direct_gap_at": "zone-boundary point k = (0, 0, 0.5)"}, "ground_state": {"method": "r²SCAN+rVV10", "program": "dft", "energy_above_hull_meV_per_atom": 428, "band_gap_eV": 0.52, "magnetic_order": "ferromagnetic", "kind_of_order_is_decided_in_this_method": false}, "notes_on_the_results": {"notes": ["The valence top is in the minority spin, and the conduction bottom in the other.", "The remaining notes are on the crystal's structure and ground state.", "Its volume ends 9% smaller than in the measured structure from which it began. The calculation leaves out thermal and zero-point expansion.", "The magnetic order is undecided, since the lowest states are too close to rank with confidence."]}, "run_times": {"this_property": ["HSE06 single point with band energies (61 atoms, 18 k-points, bands at 7 k-points, spin-polarised): 2.0 min on 32 vCPUs (Intel Xeon)."]}}